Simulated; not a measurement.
{"molecule": "FeF2(CO)", "what": "The cross section and rate for the ionisation of carbonyldifluoroiron by electrons, with its polarisability, in the gas", "formula": "CF2FeO", "ligands": {"CO": "carbonyl"}, "about": "Each species is calculated as one molecule in vacuum, in its lowest form found. Molecules are chosen to fill series, and some have never been made.", "series": ["The ions of Fe(CO)X2, in the gas", "The ions of FeFₙ(CO), in the gas", "The ions of FeF2(CO)ₙ, in the gas"], "method": {"structure": "The lowest form found of the neutral, a quintet, from starts that the learned potential OrbMol-v2 proposed. It was relaxed in ωB97X-D3(BJ), in PySCF.", "cross_section": "The binary-encounter-Bethe (BEB) model of Kim and Rudd (Phys. Rev. A 50, 3954), a formula with no fitted constant, on the binding and kinetic energies of Hartree–Fock orbitals from PySCF 2.15.1. Those are in def2-TZVP. The level with the largest share (99%) of the orbital that ωB97X-D3(BJ)'s ion lacks is moved to ωB97M-V's vertical ionisation energy, as is any that lies above that, and the others keep Hartree–Fock's energies, which are often too deep. The rates depend strongly on those levels, so they're rougher than the peak. It's the total over all the ions that a collision gives, but leaves out excitation followed by autoionisation. Orbitals of like energies are listed together. Atoms beyond Ne have that basis uncontracted, and SBKJC core potentials, after Huo and Kim (Chem. Phys. Lett. 319, 576). Ionisation from those cores is left out.", "on_G₀W₀'s_levels": "The same sum, on ωB97X-D3(BJ)'s orbitals in that basis, with their binding energies from PySCF's G₀W₀ (density-fitted, by analytic continuation), and with no level moved. Each estimates a band of the photoelectron spectrum, without spin–orbit coupling, though beyond about 20 eV a real band often breaks up into satellites. Levels that DFT puts deeper than 40 eV only keep DFT's energies, and are marked so. A level's make-up is Löwdin's, in the free atoms' orbitals. Each spin has levels of its own, which only roughly stand for the ion's multiplets.", "dipole_and_polarisability": "ωB97M-V without its VV10 term, in PySCF, with all electrons in x2c-TZVPPall and diffuse functions. The polarisability is the electronic part alone, from the dipole in small static fields."}, "checks_against_measurements": ["On 1 measured peak cross section of a transition metal's compound, BEB on Hartree–Fock's levels is off by 0.30 Å² (2.0%), but that is too few to judge. BEB on G₀W₀'s levels is off by 9.7%.", "The rates, and the cross sections away from the peak, aren't checked.", "On 23 measured first photoelectron bands of transition metals' compounds (mostly closed shells), G₀W₀ is off by a mean of 0.25 eV (2.6%) and at most 0.7 eV, which passes the limit of 5% that was set beforehand. Their deeper levels aren't checked.", "On 16 measured polarisabilities (of hydrides, halides, three metallocenes and OsO4), ωB97M-V is off by a mean of 0.31 Å³ (3.6%), which passes the limit of 6% that was set beforehand, as do its trends. It had no case like this one, so this counts as unchecked."], "vertical_ionisation_energy_eV": {"ωB97M-V": 10.22, "PBE0-D3(BJ)": 10.03, "r²SCAN-D4": 9.77, "B2GP-PLYP-D3(BJ)": 10.16, "CCSD(T)": 9.95}, "Hartree–Fock_orbitals_[binding_eV,kinetic_eV,electrons]": [[12.9, 174.1, 1, "moved to the ionisation energy"], [13.9, 124.9, 1], [14.7, 111.6, 2], [15.3, 79.5, 4], [15.8, 84.4, 4], [16.8, 80.2, 1], [17.1, 186.1, 1], [17.5, 126.7, 1], [18.4, 44.6, 1], [19.1, 66.3, 1], [19.2, 54.8, 3], [19.5, 118.5, 1], [19.8, 170.5, 2], [20.6, 148.4, 1], [23.6, 72.2, 2], [40.2, 105.5, 4], [43.2, 79.1, 2], [67.8, 101.5, 1], [69.7, 102.6, 2], [80.9, 104.8, 2], [83.0, 106.3, 1], [110.5, 55.7, 1], [121.1, 56.8, 1], [311.1, 436.2, 2], [564.2, 794.4, 2], [713.0, 1013.4, 4]], "BEB_cross_section_Å²": {"12 eV": 0.0313, "15 eV": 0.103, "20 eV": 0.946, "30 eV": 3.12, "50 eV": 5.54, "70 eV": 6.6, "100 eV": 7.16, "200 eV": 6.75, "500 eV": 4.6, "1000 eV": 2.98}, "its_peak": {"eV": 120, "Å²": 7.23}, "BEB_rate_coefficient_for_Maxwellian_electrons_m³_per_s": {"kT = 2 eV": {"value": 2.9e-17, "with_the_methods'_highest_and_lowest_ionisation_energies": [2.9e-17, 3.3e-17]}, "kT = 3 eV": {"value": 3.7e-16, "with_the_methods'_highest_and_lowest_ionisation_energies": [3.7e-16, 3.9e-16]}, "kT = 5 eV": {"value": 3.8e-15, "with_the_methods'_highest_and_lowest_ionisation_energies": [3.8e-15, 3.9e-15]}, "kT = 10 eV": {"value": 3e-14, "with_the_methods'_highest_and_lowest_ionisation_energies": [3e-14, 3e-14]}}, "on_G₀W₀'s_levels": {"G₀W₀_levels_[binding_eV,kinetic_eV,electrons,make-up]": [[9.7, 173.4, 1, "95% Fe 3d"], [11.2, 148.8, 1, "43% Fe 3d, 36% F 2p"], [12.1, 146.4, 2, "64% F 2p, 35% Fe 3d"], [12.6, 177.8, 1, "86% Fe 3d"], [13.3, 140.6, 1, "50% Fe 3d, 41% F 2p"], [13.4, 80.8, 2, "96% F 2p"], [13.7, 81.9, 2, "93% F 2p"], [14.0, 125.3, 1, "56% F 2p, 41% Fe 3d"], [14.1, 88.3, 3, "92% F 2p"], [15.1, 86.7, 1, "82% F 2p"], [15.4, 142.1, 2, "64% Fe 3d, 36% F 2p"], [16.4, 122.0, 1, "54% F 2p, 39% Fe 3d"], [16.8, 45.4, 1, "39% C 2s, 32% C 2p"], [17.2, 62.4, 1, "32% C 2s, 28% C 2p"], [18.4, 55.9, 4, "70% O 2p, 27% C 2p"], [21.2, 72.3, 2, "59% O 2p, 21% O 2s"], [34.8, 107.0, 4, "95% F 2s"], [37.5, 80.3, 2, "57% O 2s"], [62.2, 102.4, 3, "100% Fe 3p", "DFT's"], [67.3, 104.3, 2, "100% Fe 3p", "DFT's"], [68.6, 104.9, 1, "99% Fe 3p", "DFT's"], [97.7, 55.6, 1, "99% Fe 3s", "DFT's"], [102.9, 56.4, 1, "99% Fe 3s", "DFT's"], [284.5, 435.4, 2, "99% C 1s", "DFT's"], [527.4, 793.7, 2, "100% O 1s", "DFT's"], [671.9, 1012.9, 4, "100% F 1s", "DFT's"]], "BEB_cross_section_Å²": {"10 eV": 0.00593, "12 eV": 0.0602, "15 eV": 0.453, "20 eV": 1.83, "30 eV": 4.42, "50 eV": 7.13, "70 eV": 8.26, "100 eV": 8.8, "200 eV": 8.13, "500 eV": 5.48, "1000 eV": 3.53}, "its_peak": {"eV": 112, "Å²": 8.84}, "BEB_rate_coefficient_for_Maxwellian_electrons_m³_per_s": {"kT = 2 eV": 7.2e-17, "kT = 3 eV": 7.8e-16, "kT = 5 eV": 6.6e-15, "kT = 10 eV": 4.3e-14}, "agreement": "Its first level, at 9.68 eV, is 5% below ωB97M-V's vertical ionisation energy. Its peak is 22% above that on Hartree–Fock's levels, and its rate at kT = 3 eV is 111% above theirs."}, "in_ωB97M-V": {"dipole_moment_D": 2.6, "mean_polarisability_Å³": 5.62}, "atoms_in_ωB97X-D3(BJ)_Å": "Fe 0.000 0.000 0.000; F 0.018 1.111 -1.398; F -0.588 -1.068 1.305; C 2.181 -0.165 0.376; O 3.280 -0.248 0.574", "run_times": ["ωB97X-D3(BJ) relaxations of a neutral species, with its vibrations, and its single points in four functionals and with spin–orbit coupling, and its ions at that structure, its Hartree–Fock orbitals and its dipole in small fields, in PySCF (5 atoms): 1,279 s on 4 vCPUs (AMD EPYC).", "ωB97X-D3(BJ) single points of a neutral and its cation, with the neutral's Hartree–Fock orbitals and G0W0 levels, in PySCF (5 atoms): 50 s on 4 vCPUs (AMD EPYC)."]}